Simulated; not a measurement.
{"formula": "C10H14B2CdCl4N2O4", "space_group": "P-1", "property": "point defect", "of": {"defect": "Cd vacancy"}, "method": {"name": "r²SCAN+rVV10 supercell at one k-point, searched from several starting structures in PBEsol, corrected for its size, and set against HSE06's band edges", "program": "VASP 6.6.1, with our DFT code for the band edges and the permittivity, and pydefect 0.10.1 for the correction"}, "notes": ["Charges from +2 to −2 were calculated, in a supercell of 111 atoms whose images lie 9.3 Å apart. There, at one mean-value k-point, away from Γ, VASP relaxed 17 defect structures with PBEsol, and then, with r²SCAN+rVV10, the best at each charge that the defect held. A relaxation stops, often at its first step in the second functional, once it is predicted to gain under 4 meV more in the first or 8 meV in the second, and that gain is counted. One that runs out of steps may have up to 50 meV left. The size correction (after Kumagai and Oba) uses a static permittivity of 4.4 to 6.0 by axis.", "Only the nearest neighbours are listed, so longer bonds may be left out.", "The remaining notes are on the crystal's structure and ground state.", "The gap in r²SCAN+rVV10 is typically 20 to 30% too narrow, by our tests."], "caution": "Some of these results are doubtful; see the notes after them.", "values": {"stable_charges": null, "transition_levels": null, "formation_energy_with_fermi_level_at_valence_band_top_eV": null, "formation_energy_with_fermi_level_in_mid_gap_eV": null}, "structure": {"cell": {"a": 3.756, "b": 7.839, "c": 14.106, "alpha": 84.73, "beta": 81.66, "gamma": 79.11}, "sites": [["N", "2i", 0.4742, 0.3855, 0.7794], ["H", "2i", 0.0525, 0.0433, 0.3113], ["H", "2i", 0.1099, 0.1098, 0.5451], ["H", "2i", 0.3062, 0.5107, 0.4519], ["H", "2i", 0.3257, 0.2248, 0.2034], ["H", "2i", 0.399, 0.2821, 0.8232], ["H", "2i", 0.4707, 0.5243, 0.897], ["H", "2i", 0.5124, 0.7512, 0.3394], ["Cd", "1a", 0, 0, 0], ["B", "2i", 0.1851, 0.1916, 0.409], ["C", "2i", 0.3037, 0.345, 0.3378], ["C", "2i", 0.3574, 0.4962, 0.3755], ["C", "2i", 0.3621, 0.3369, 0.2381], ["C", "2i", 0.4678, 0.6306, 0.3156], ["C", "2i", 0.4767, 0.4737, 0.1805], ["O", "2i", 0.0696, 0.0523, 0.3799], ["O", "2i", 0.198, 0.2047, 0.5034], ["Cl", "2i", 0.0953, 0.0449, 0.8088], ["Cl", "2i", 0.3858, 0.2373, 0.0027]], "relaxed_in": "r²SCAN+rVV10", "starting_structure": "a measured one from the Crystallography Open Database"}, "ground_state": {"method": "r²SCAN+rVV10", "program": "our DFT code", "energy_above_hull_meV_per_atom": 184, "magnetic_order": "none"}, "notes_on_the_results": {"notes": ["The band edges are HSE06's, by our DFT code, 3.6 eV apart. Aligned by the mean electrostatic potential, HSE06's valence-band top lies 0.53 eV below r²SCAN+rVV10's, and its conduction-band bottom 0.39 eV above r²SCAN+rVV10's, whose gap is 2.65 eV with the supercell's settings. Unless it is said below, a deep level stays put while those edges move, so its depth changes by that edge's shift.", "The defect's levels aren't settled, since at a charge of +2 and +1 the whole cell rearranged.", "The study goes on without counting those runs of the defect, so none of the numbers below is settled. That leaves no calculated state at a charge of +2 and +1, though one there may be stable. It may lie far lower, so any formation energy below may be far too high, and any charge beyond those that were calculated is a guess. As the Fermi level rises through the gap, the defect's charge goes from 0 to −1, then −2. (0/−1) lies 1.72 eV above the valence-band top and 1.86 eV below the conduction-band bottom. (−1/−2) lies 1.79 eV above the valence-band top and 1.79 eV below the conduction-band bottom.", "At a charge of 0, one Cl atom nearby moves 1.2 Å towards the site, and then has 4 H at 2.33 to 2.80 Å and 1 Cd at 2.46 Å, while 4 other Cl atoms move 0.7 to 1.2 Å, and two Cl have formed a bond of 2.02 Å. At a charge of −1, with one unpaired electron and 97% of the atoms' spin on two Cl, one H atom nearby moves 1.0 Å, and then has 1 O at 0.99 Å. At a charge of −2, its 6 nearest Cl (at first 2.57 to 2.67 Å away) move by up to 0.7 Å outwards and 0.3 Å inwards.", "Formation energy, not settled: 3.40 eV with the Fermi level in mid-gap (3.47 eV at the valence-band top and −0.18 eV at the conduction-band bottom), with a chemical potential, counted from the element at 0 K, of −1.95 eV for Cd, in equilibrium with elemental C, Cl₂ gas at 1000 K and 1 bar, solid CH₄ from the Materials Project, solid NH₄Cl from the Materials Project and solid NH₄CdCl₃ from the Materials Project. By these energies the crystal can't form from Cl₂, H₂, N₂ and O₂ at 1000 K and 1 bar (−1.20 eV for Cl, −0.71 eV for H, −1.03 eV for N and −1.10 eV for O), so, of the growths that its competing phases allow, the one that needs the least of those gases is taken, whether or not it is the best. Under the conditions that favour it least, it costs 1.01 eV more. Where the energy is below zero, the defect would form until it had moved the Fermi level. These energies put the crystal 184 meV per atom above its competing phases of other formulas, so it is taken as level with them, which narrows the chemical potentials' range or fixes them.", "At a charge of −2 the defect can capture a hole from the valence-band top, which frees 1.79 eV. Its luminescence isn't settled, since its levels aren't, so these numbers are only for information. The atoms then move, by 9.7 amu^½ Å in mass-weighted distance, and give 0.53 eV to phonons, so the emission peaks at 1.26 eV. Of that relaxation, 0.23 eV is the correction for the cell's size, mostly for the ions' polarisation beyond it. The motion and its forces are only those within the cell. By the forces that set off that motion, the phonons' mean energy is 78 meV, and so the Huang–Rhys factor is 6.8. That makes the band 0.48 eV wide at half its height in the cold, and 0.51 eV at 300 K. The two states' parabolas cross 0.74 eV up, which is the classical barrier to capture without light. Any error in HSE06's gap passes into these energies.", "At a charge of +2, +1 and 0 at least one starting structure didn't settle, or rearranged the whole cell, and is left out.", "These further numbers aren't settled. States at a charge of +2 and +1 aren't counted, since the whole cell rearranged. If they are counted, then by r²SCAN+rVV10's own states, at +2, +1, 0, −1 and −2, (+2/+1) lies 0.29 eV above the valence-band top, and (+1/0) lies 0.49 eV above the valence-band top."], "on_the_method": {"known_error": "This sort of defect wasn't checked systematically, but donors' levels deeper than 0.1 eV were 0.4 eV from measured ones on average, and anion vacancies' 0.6 eV; formation energies were 0.5 eV off for Schottky and Frenkel pairs, nearly all in halides, and a like calculation of neutral oxygen vacancies was 0.8 eV off."}}, "run_times": {"this_property": ["Our DFT code, r²SCAN single point, 2 runs (37 atoms): 8 s (24 k-points) and 15 s (108 k-points) on 16 vCPUs (AMD EPYC).", "Our DFT code, r²SCAN single point with band energies, 3 runs (37 atoms, 24 k-points): from 8 s (bands at 15 k-points) to 13 s (bands at 94 k-points) on 16 vCPUs (AMD EPYC), summing to 30 s.", "Our DFT code, HSE06 single point with band energies (37 atoms, 24 k-points, bands at 4 k-points): 4.9 min on 16 vCPUs (AMD EPYC).", "Our DFT code, r²SCAN single point with band energies (37 atoms, 56 k-points, bands at 4 k-points): 7 s on 16 vCPUs (AMD EPYC).", "Our DFT code, r²SCAN DFPT Γ-point phonons, permittivity and Born charges with their ground state (37 atoms, 42 k-points, further k-points of its own for the field's response): 89 s on 16 vCPUs (AMD EPYC).", "pydefect, finite-size charge corrections, 21 runs: 2 to 4 s each on 4 vCPUs (AMD EPYC), summing to 60 s.", "Its runs, timed or not, include those on the perfect crystal, and any on an element, but not those behind its hull of competing phases."]}}